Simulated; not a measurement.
{"formula": "PdPt2F9", "space_group": "C2", "property": "infrared spectrum", "method": {"name": "r²SCAN, from the harmonic vibrations at Γ and the Born charges, with those charges from Berry phases, and with the electronic permittivity in PBEsol+U (U = 3.5 eV on Pd)", "program": "dft", "known_error": "In our tests of r²SCAN on 200 measured infrared and Raman lines of 41 crystals, half of the frequencies were within 1.6% and nine in ten within 7%, soft ones worst, but no intensity was compared with a measurement; none of those tests was on a magnet."}, "notes": ["By symmetry, the optical modes are 16A + 17B, seen in both Raman and infrared spectra.", "Only a few kinds of bond are examined in naming a mode's motion, so it may also stretch others.", "The lines are at their harmonic, transverse frequencies. Stability away from Γ wasn't calculated. Intensities are areas, averaged over directions and for a mole of the formula as it's written. A relative one has the largest as 100. Brackets give the direction of the field that is absorbed. Only the main shares of the kinetic energy are given.", "The values leave out spin–orbit coupling.", "The remaining notes are on the crystal's structure and ground state.", "r²SCAN can choose the wrong magnetic order, or give one to a crystal that really has none."], "caution": "Some of these results are doubtful; see the notes after them.", "structure": {"cell": {"a": 8.876, "b": 4.937, "c": 7.529, "beta": 92.91}, "sites": [["Pd", "2a", 0, 0, 0], ["Pt", "4c", 0.1709, 0.465, 0.6525], ["F", "2b", 0, 0.2999, 0.5], ["F", "4c", 0.0334, 0.6393, 0.8066], ["F", "4c", 0.1651, 0.1158, 0.2007], ["F", "4c", 0.1688, 0.7977, 0.4986], ["F", "4c", 0.1701, 0.1524, 0.8052]], "relaxed_in": "r²SCAN", "starting_structure": "a calculated one, made by putting other elements into a structure from the Materials Project or the Crystallography Open Database and relaxing it with the learned potential PET-OMat"}, "values": {"infrared_active_lines": 33, "strongest_line_cm-1": 468, "its_intensity_km_per_mol": 1949, "total_intensity_km_per_mol": 6448, "highest_polar_longitudinal_frequency_cm-1": 608, "lines": [{"frequency_cm-1": 53, "symmetry": "B (⊥ b)", "relative_intensity": 10, "raman_active": true, "kinetic_energy": "F 56%, Pt 34%"}, {"frequency_cm-1": 60, "symmetry": "A (∥ b)", "relative_intensity": 0, "raman_active": true, "kinetic_energy": "Pd 78%"}, {"frequency_cm-1": 95, "symmetry": "A (∥ b)", "relative_intensity": 0, "raman_active": true, "kinetic_energy": "F 57%, Pt 41%"}, {"frequency_cm-1": 115, "symmetry": "B (⊥ b)", "relative_intensity": 0, "raman_active": true, "kinetic_energy": "Pd 52%, F 34%"}, {"frequency_cm-1": 121, "symmetry": "A (∥ b)", "relative_intensity": 1, "raman_active": true, "kinetic_energy": "F 82%, Pt 17%"}, {"frequency_cm-1": 129, "symmetry": "B (⊥ b)", "relative_intensity": 2, "raman_active": true, "kinetic_energy": "F 70%, Pd 25%"}, {"frequency_cm-1": 134, "symmetry": "A (∥ b)", "relative_intensity": 1, "raman_active": true, "kinetic_energy": "F 57%, Pt 42%"}, {"frequency_cm-1": 137, "symmetry": "B (⊥ b)", "relative_intensity": 3, "raman_active": true, "kinetic_energy": "Pd 46%, F 38%, Pt 16%"}, {"frequency_cm-1": 166, "symmetry": "B (⊥ b)", "relative_intensity": 20, "raman_active": true, "kinetic_energy": "F 89%"}, {"frequency_cm-1": 174, "symmetry": "A (∥ b)", "relative_intensity": 2, "raman_active": true, "kinetic_energy": "F 78%, Pt 22%"}, {"frequency_cm-1": 184, "symmetry": "B (⊥ b)", "relative_intensity": 2, "raman_active": true, "kinetic_energy": "F 80%, Pt 16%"}, {"frequency_cm-1": 199, "symmetry": "A (∥ b)", "relative_intensity": 0, "raman_active": true, "kinetic_energy": "F 86%"}, {"frequency_cm-1": 204, "symmetry": "B (⊥ b)", "relative_intensity": 9, "raman_active": true, "kinetic_energy": "F 88%"}, {"frequency_cm-1": 214, "symmetry": "A (∥ b)", "relative_intensity": 3, "raman_active": true, "kinetic_energy": "F 91%"}, {"frequency_cm-1": 221, "symmetry": "B (⊥ b)", "relative_intensity": 0, "raman_active": true, "kinetic_energy": "F 95%"}, {"frequency_cm-1": 223, "symmetry": "B (⊥ b)", "relative_intensity": 0, "raman_active": true, "kinetic_energy": "F 91%"}, {"frequency_cm-1": 225, "symmetry": "A (∥ b)", "relative_intensity": 0, "raman_active": true, "kinetic_energy": "F 88%"}, {"frequency_cm-1": 240, "symmetry": "B (⊥ b)", "relative_intensity": 2, "raman_active": true, "kinetic_energy": "F 84%, Pt 15%"}, {"frequency_cm-1": 253, "symmetry": "A (∥ b)", "relative_intensity": 2, "raman_active": true, "kinetic_energy": "F 85%, Pt 15%"}, {"frequency_cm-1": 265, "symmetry": "A (∥ b)", "relative_intensity": 0, "raman_active": true, "kinetic_energy": "F 91%"}, {"frequency_cm-1": 292, "symmetry": "B (⊥ b)", "relative_intensity": 3, "raman_active": true, "kinetic_energy": "F 74%, Pd 16%"}, {"frequency_cm-1": 367, "symmetry": "B (⊥ b)", "relative_intensity": 17, "raman_active": true, "kinetic_energy": "F 92%"}, {"frequency_cm-1": 369, "symmetry": "A (∥ b)", "relative_intensity": 1, "raman_active": true, "kinetic_energy": "F 94%"}, {"frequency_cm-1": 380, "symmetry": "A (∥ b)", "relative_intensity": 0, "raman_active": true, "kinetic_energy": "F 92%"}, {"frequency_cm-1": 468, "symmetry": "B (⊥ b)", "relative_intensity": 100, "raman_active": true, "kinetic_energy": "F 97%", "motion": "stretches Pt–F"}, {"frequency_cm-1": 491, "symmetry": "B (⊥ b)", "relative_intensity": 50, "raman_active": true, "kinetic_energy": "F 98%", "motion": "stretches Pt–F"}, {"frequency_cm-1": 507, "symmetry": "A (∥ b)", "relative_intensity": 51, "raman_active": true, "kinetic_energy": "F 97%", "motion": "stretches Pt–F"}, {"frequency_cm-1": 545, "symmetry": "A (∥ b)", "relative_intensity": 0, "raman_active": true, "kinetic_energy": "F 88%", "motion": "stretches Pt–F"}, {"frequency_cm-1": 546, "symmetry": "B (⊥ b)", "relative_intensity": 2, "raman_active": true, "kinetic_energy": "F 88%", "motion": "stretches Pt–F"}, {"frequency_cm-1": 554, "symmetry": "A (∥ b)", "relative_intensity": 8, "raman_active": true, "kinetic_energy": "F 88%", "motion": "stretches Pt–F"}, {"frequency_cm-1": 561, "symmetry": "B (⊥ b)", "relative_intensity": 12, "raman_active": true, "kinetic_energy": "F 89%", "motion": "stretches Pt–F"}, {"frequency_cm-1": 566, "symmetry": "A (∥ b)", "relative_intensity": 13, "raman_active": true, "kinetic_energy": "F 89%", "motion": "stretches Pt–F"}, {"frequency_cm-1": 573, "symmetry": "B (⊥ b)", "relative_intensity": 16, "raman_active": true, "kinetic_energy": "F 86%", "motion": "stretches Pt–F"}]}, "ground_state": {"method": "r²SCAN", "program": "dft", "energy_above_hull_meV_per_atom": 79, "magnetic_order": "antiferromagnetic", "kind_of_order_is_decided_in_this_method": false}, "notes_on_the_results": {"notes": ["Those differ slightly, which adds to the error of any difference between the runs, and can by itself fail a check.", "HSE06 gave no electronic permittivity. The response to a field didn't converge with the k-points of our usual mesh, and no finer one was run. So PBEsol stood in for HSE06, with a U of 3.5 eV on Pd. In our tests PBEsol+U's value was 8 to 34% above HSE06's in seven magnets, and 81% in one with a narrow gap, so it doesn't compare well with another crystal's in HSE06.", "The Born charges, as means over directions and each element's atoms, are −0.06 for Pd, 3.22 for Pt and −0.71 for F. A line's dipole needn't follow from the mean Born charges, since their principal values run from −1.00 to 0.88 for Pd, from 2.46 to 3.95 for Pt and from −5.70 to 2.72 for F.", "The remaining notes are on the crystal's structure and ground state.", "The crystal's relaxation began in space group P321 with 12 atoms in the primitive cell, and didn't keep that symmetry.", "The magnetic order is undecided, since the states that were compared may fill their orbitals differently.", "Against the structure on which the magnetic orders were first compared, the lowest one's relaxation strains the crystal by up to 4.7% and shifts atoms by up to 0.24 Å.", "Without a U, the gap in r²SCAN of a compound with moments on an open d shell can be several times too narrow."]}, "run_times": {"this_property": ["r²SCAN finite-difference Γ-point phonons with their ground state (24 atoms, 120 k-points, spin-polarised): 20 min on 16 vCPUs (AMD EPYC).", "r²SCAN single point with Berry-phase polarisation, 37 runs (24 atoms, 320 k-points, spin-polarised): 44 s to 2.9 min each on 16 vCPUs (AMD EPYC), summing to 83 min.", "HSE06 single point (24 atoms, 24 k-points, spin-polarised): 56 s on 16 vCPUs (AMD EPYC).", "HSE06 DFPT permittivity and Born charges with their ground state (24 atoms, 24 k-points, spin-polarised): 82 min on 32 vCPUs (AMD EPYC).", "PBEsol+U single point, 4 runs (24 atoms, spin-polarised): from 11 s (16 k-points, light settings) to 32 s (36 k-points) on 4 vCPUs (AMD EPYC), summing to 80 s.", "PBEsol+U single point (24 atoms, 120 k-points, spin-polarised): 19 s on 16 vCPUs (AMD EPYC).", "PBEsol+U search for the lowest filling of the orbitals, 2 runs (24 atoms, 9 k-points, spin-polarised, light settings): 8 to 63 s each on 4 vCPUs (AMD EPYC).", "PBEsol+U single point with band energies, 2 runs (24 atoms, 120 k-points, spin-polarised): 23 s (bands at 14 k-points) and 56 s (bands at 113 k-points) on 16 vCPUs (AMD EPYC).", "PBEsol+U DFPT permittivity and Born charges with their ground state (24 atoms, 120 k-points, further k-points of its own for the field's response, spin-polarised): 94 s on 16 vCPUs (AMD EPYC).", "r²SCAN finite-difference Γ-point phonons with their ground state (24 atoms, 480 k-points, spin-polarised): 4.2 h on 16 vCPUs (AMD EPYC).", "Together these used 139 vCPU-hours."]}}